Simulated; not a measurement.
{"formula": "C10H8N6", "space_group": "P2_1", "property": "spin–orbit splittings at the band edges", "method": {"name": "r²SCAN with spin–orbit coupling", "program": "dft", "known_error": "In our tests on 11 semiconductors with no atom heavier than tellurium, r²SCAN's split-off energies were typically 5% under the measured ones (in Carrier and Wei, arXiv:cond-mat/0403409), while its gaps are usually too narrow, and its spin splittings have had only one test against measurement (Sakano et al., arXiv:1205.3005)."}, "notes": ["The bands, and so the gap, were made self-consistent with spin–orbit coupling, with no atom moved.", "Coordinates of k are in the reciprocal axes of the conventional cell.", "The remaining notes are on the crystal's structure and ground state.", "In a crystal of molecules, the gap in r²SCAN+rVV10 was typically 35 to 45% narrower than by G₀W₀ in our tests."], "structure": {"cell": {"a": 3.586, "b": 16.303, "c": 7.693, "beta": 96.97}, "sites": [["C", "2a", 0.0444, 0, 0.4845], ["C", "2a", 0.0848, 0.5551, 0.6582], ["C", "2a", 0.0923, 0.5307, 0.8327], ["C", "2a", 0.205, 0.634, 0.6204], ["C", "2a", 0.2132, 0.5844, 0.9669], ["C", "2a", 0.3239, 0.6884, 0.7537], ["C", "2a", 0.3249, 0.6633, 0.9267], ["C", "2a", 0.3621, 0.8001, 0.0704], ["C", "2a", 0.3459, 0.2674, 0.6777], ["C", "2a", 0.3742, 0.1969, 0.7738], ["H", "2a", 0.0039, 0.4696, 0.8656], ["H", "2a", 0.2093, 0.6523, 0.4853], ["H", "2a", 0.2138, 0.5654, 0.1019], ["H", "2a", 0.2127, 0.8332, 0.9617], ["H", "2a", 0.3027, 0.8971, 0.3593], ["H", "2a", 0.217, 0.2766, 0.5448], ["H", "2a", 0.2763, 0.1351, 0.7463], ["H", "2a", 0.4167, 0.7495, 0.7237], ["N", "2a", 0.0145, 0.0117, 0.6534], ["N", "2a", 0.1654, 0.9449, 0.7376], ["N", "2a", 0.2114, 0.9273, 0.4687], ["N", "2a", 0.2854, 0.8938, 0.6283], ["N", "2a", 0.4401, 0.7184, 0.0651], ["N", "2a", 0.4876, 0.8312, 0.2246]], "relaxed_in": "r²SCAN+rVV10", "starting_structure": "a measured one from the Crystallography Open Database"}, "values": {"r²SCAN_gap_without_the_coupling_eV": 3.22, "r²SCAN_gap_with_the_coupling_eV": 3.22, "valence_top_at": "zone-boundary point k = (0, 0, 0.5)", "conduction_bottom_at": "zone-boundary point k = (0.5, 0, 0)", "valence_spin_splitting_meV": 0, "valence_spin_splitting_coefficient_α_eV_Å": "under 0.05", "conduction_spin_splitting_meV": 0, "conduction_spin_splitting_coefficient_α_eV_Å": "under 0.05"}, "ground_state": {"method": "r²SCAN+rVV10", "program": "dft", "energy_above_hull_meV_per_atom": 249, "magnetic_order": "none"}, "notes_on_the_results": {"notes": ["Without the coupling, neither edge is a threefold level that lies clear of the other bands, so no split-off energy is given.", "Spins at the valence edge: the band's two branches lie within 1 meV of each other. Near the zone-boundary point k = (0, 0, 0.5) they have no splitting that is linear in k, or one with a coefficient under 0.05 eV Å.", "Spins at the conduction edge: the band's two branches lie within 1 meV of each other. Near the zone-boundary point k = (0.5, 0, 0) they have no splitting that is linear in k, or one with a coefficient under 0.05 eV Å.", "The remaining notes are on the crystal's structure and ground state.", "Its volume ends 6% smaller than in the measured structure from which it began. The calculation leaves out thermal and zero-point expansion."]}, "run_times": {"this_property": ["r²SCAN single point (48 atoms, 20 k-points): 22 s on 4 vCPUs (AMD EPYC).", "r²SCAN single point (48 atoms, 108 k-points): 23 s on 16 vCPUs (AMD EPYC).", "r²SCAN single point with band energies, 3 runs (48 atoms, 20 k-points): from 12 s (bands at 10 k-points) to 21 s (bands at 65 k-points) on 16 vCPUs (AMD EPYC), summing to 49 s.", "r²SCAN+SOC single point with band energies (48 atoms, 20 k-points, with a search for the band edges over many further k-points): 1.7 min on 16 vCPUs (AMD EPYC).", "Together these used 47 vCPU-minutes."]}}